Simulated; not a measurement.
{"formula": "La2CuPtO6", "space_group": "C2/m", "property": "electric field gradients and quadrupole couplings", "method": {"name": "r²SCAN+U (U = 3 eV on Cu)", "program": "dft", "known_error": "In our tests on 74 crystals, none a known magnet or with a U, 83 quadrupole couplings lay typically 10% from the measured ones, but small ones can be far off, and in four salts with nearly degenerate d orbitals Fe's Mössbauer splittings were mostly 1.6 to 3 times too large."}, "notes": ["The gradients are for atoms at rest. Vzz is the tensor's principal value of largest size. A coupling is the size of eQVzz/h, for the isotope's tabulated quadrupole moment Q (Stone, IAEA, INDC(NDS)-0833, 2021). A site's number counts its element's sites in the structure's order.", "Spin–orbit coupling is left out, which can move the gradients at and beside Pt. In our tests it moved some heavy elements' by next to nothing, and Bi's in Bi₂Se₃ by over half.", "The gradients are those of the magnetic state, whose order, uneven filling of the orbitals or slight distortion can give a site a gradient or an asymmetry that the structure's symmetry forbids. Where it makes a site's atoms differ, the largest is given. An NQR line leaves out the hyperfine field of that order, which would split it.", "The remaining notes are on the crystal's structure and ground state.", "In our tests on ten oxides and oxychlorides of divalent Cu, the gap in r²SCAN with a U missed measured ones by 0.4 eV on average, and was from 1.0 too narrow to 0.4 too wide.", "r²SCAN+U can choose the wrong magnetic order, or give one to a crystal that really has none.", "Where Cu is beyond divalent, the gap and the moments can be false: r²SCAN with a U gave both to LaCuO₃, whose films are paramagnetic metals (Wang et al., arXiv:2504.07369, 2025)."], "caution": "Some of these results are doubtful; see the notes after them.", "values": {"sites": {"La": {"Vzz_1e21_V_per_m2": 11.4, "asymmetry": 0.95, "isotope": "139La", "quadrupole_coupling_size_MHz": 56.9, "highest_NQR_line_MHz": 11.0}, "Cu": {"Vzz_1e21_V_per_m2": -18.3, "asymmetry": 0.06, "Vzz_axis": "at 84° to its shortest bond (to O)", "isotope": "63Cu", "quadrupole_coupling_size_MHz": 97.4, "highest_NQR_line_MHz": 48.7}, "Pt": {"Vzz_1e21_V_per_m2": null}, "O1": {"Vzz_1e21_V_per_m2": 11.8, "asymmetry": 0.16, "isotope": "17O", "quadrupole_coupling_size_MHz": 7.33, "highest_NQR_line_MHz": 2.19}, "O2": {"Vzz_1e21_V_per_m2": 12.2, "asymmetry": 0.29, "isotope": "17O", "quadrupole_coupling_size_MHz": 7.56, "highest_NQR_line_MHz": 2.23}}}, "structure": {"cell": {"a": 9.981, "b": 5.413, "c": 5.542, "beta": 122.47}, "sites": [["La", "4i", 0.2521, 0, 0.7653], ["Cu", "2a", 0, 0, 0], ["Pt", "2d", 0, 0.5, 0.5], ["O", "4i", 0.2649, 0, 0.3529], ["O", "8j", 0.0583, 0.2496, 0.8121]], "relaxed_in": "r²SCAN+U (U = 3 eV on Cu)", "starting_structure": "a calculated one from the Alexandria database"}, "ground_state": {"method": "r²SCAN+U", "program": "dft", "energy_above_hull_meV_per_atom": 10, "magnetic_order": "antiferromagnetic"}, "notes_on_the_results": {"notes": ["In 10²¹ V/m², Vzz comes out as −4.42 (asymmetry 0.36) at Pt. That isn't given as a value, since it's what is left of large parts that cancel, on which our codes have disagreed.", "By Löwdin's projections, Cu's d orbitals hold 9.27 electrons, and dxy + dx²−y² − (dxz + dyz)/2 − dz² is −0.63, with z along the axis of Vzz. These counts move charge from anions to cations, so they compare only between sites with like neighbours, and to about 0.03 electron. A positive imbalance makes Vzz more positive, but uneven p orbitals, which aren't counted, often outweigh it.", "Where the asymmetry is near 1, Vzz's sign and axis say little.", "The remaining notes are on the crystal's structure and ground state.", "The crystal lies 10 meV per atom above another structure of this formula, one built by analogy with a form of La₂CuSnO₆, in space group P2_1/m.", "The electrons with a U may settle in several states, and this is the lowest that a search found in this cell."]}, "run_times": {"this_property": ["r²SCAN+U single point with electric field gradients (20 atoms, 196 k-points, spin-polarised): 53 s on 16 vCPUs (AMD EPYC).", "r²SCAN+U single point (20 atoms, 196 k-points, spin-polarised): 88 s on 16 vCPUs (AMD EPYC).", "Together these used 38 vCPU-minutes."]}}